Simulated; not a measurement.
{"formula": "CsHI6", "space_group": "P-1", "property": "Bader charges", "method": {"name": "r²SCAN+rVV10, with Bader's analysis of the density", "program": "our DFT code", "known_error": "In our tests on over 100 crystals, our DFT code's and VASP's mean charges of an element differed by 0.01 e in the median, and by about 0.3 e at most, in perchlorates, where our DFT code's match a calculation with all the electrons."}, "notes": ["Sites are numbered by element in the order of the structure's list, and are given only where an element's atoms differ by 0.05 e or more.", "A Bader charge is not an oxidation state: in a salt it's usually smaller, and in an alloy it also counts how the atoms share the space.", "Our own script averages the atoms' charges, and gives any maximum of the density on a bond between two like atoms of a non-metal or metalloid to those atoms.", "The values leave out spin–orbit coupling.", "The remaining notes are on the crystal's structure and ground state.", "The gap of a halide in r²SCAN+rVV10 is typically 25 to 35% too narrow, by our tests.", "With spin–orbit coupling a gap in r²SCAN+rVV10 is usually too narrow, so it needn't be nearer the real one than the gap without."], "structure": {"cell": {"a": 6.01, "b": 7.529, "c": 9.252, "alpha": 80.89, "beta": 71.71, "gamma": 66.39}, "sites": [["Cs", "1a", 0, 0, 0], ["H", "1b", 0, 0, 0.5], ["I", "2i", 0.0813, 0.1876, 0.5671], ["I", "2i", 0.2511, 0.2641, 0.2249], ["I", "2i", 0.3816, 0.3351, 0.905]], "relaxed_in": "r²SCAN+rVV10", "starting_structure": "a calculated one from the Alexandria database"}, "values": {"mean_charges_e": {"Cs": 0.83, "H": 0.11, "I": -0.16}, "charges_of_unlike_sites_e": {"I1": -0.19, "I2": -0.01, "I3": -0.27}, "mean_basin_volumes_Å3": {"Cs": 39.8, "H": 5.3, "I": 48.3}}, "ground_state": {"method": "r²SCAN+rVV10", "program": "our DFT code", "energy_above_hull_meV_per_atom": 59, "magnetic_order": "none"}, "notes_on_the_results": {"notes": ["The basins leave out 8% of the cell, where the density is under 0.001 electrons per bohr³."]}, "run_times": {"this_property": ["Our DFT code, r²SCAN+rVV10 single point with Bader charges (8 atoms, 120 k-points): 18 s on 16 vCPUs (Intel Xeon)."]}}